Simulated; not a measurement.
{"material": "amorphous Nb₀.₉Si₀.₁O₂.₄₅ on monolayer MoS₂", "family": "amorphous insulators on monolayer channels", "design": {"channel": "MoS2", "host": "Nb", "guest": "Si", "share": 0.1, "nitrogen": 0}, "what": "one cell of amorphous Nb₀.₉Si₀.₁O₂.₄₅", "formula": "Nb26O71Si3", "method": "Quenched from the melt with the learned potential PET-MAD, which also gave the vibrations, and relaxed with its cell in r²SCAN (our DFT code). The gap with vibrations is from one snapshot, so its difference from the gap at rest is noisy. A gap is at Γ. It passes over one filled level for every 20 anions, and up to as many empty ones that are spread over fewer than ten atoms. The number of empty levels that are passed over is 0 in r²SCAN, 0 in HSE06, and in dielectric-dependent PBE0 0 at rest and 1 in the snapshot. So those four gaps may not all end on the same level. With no empty level passed over in each, and the same filled ones, the gaps would be 3.43, 4.45, 5.16 and 4.76 eV. Our DFT code is version 0.2.0, and VASP is version 6.6.1, in our patched build r10. PET-MAD gives forces in two ways, as the gradient of its energy and by a quicker direct prediction, which needn't agree with it. This cell was quenched with the gradient, and the glasses in the method's own check against measurements with the direct forces. The optical permittivity is from r²SCAN in VASP.", "check_against_measurements": {"summary": "This method failed its check, against 20 barriers for holes by photoemission on MoS₂ and WS₂ of one or more layers. A change of insulator was 1.31 eV off (root mean square), where 0.5 was allowed and predicting no change gives 1.28. The values were 1.0 eV off, and the worst, one each of TiO₂ and ZnO, 2.5 eV. Three changes of channel on silica were 0.95 eV off, against 0.57. Six conduction edges by internal photoemission were from 0.4 eV too low to 1.4 eV too high. These figures are from before hydrogen was tethered to the anions in the melt. The channel's gap, which the barrier for electrons subtracts, is unchecked, as are the density, the permittivity and the bonds.", "properties": {}}, "caveats": ["By our own rule, a cell is partly crystallised if its cations' strongest Bragg peak is over half a perfect crystal's. Glassy ones have 0.15 to 0.4 of it, and some lie between.", "The hybrid's gaps of these glasses can miss those of real films by about 2 eV either way. Silica's is 9.9 eV against a measured 8.9 (Afanas'ev and Stesmans, 2000)."], "quench_ps": 14.4, "partly_crystallised": false, "density_g_cm3": 3.893, "optical_permittivity_zz": 4.087, "gap_ev": {"r2scan": 3.433, "hse06": 4.445, "dielectric_dependent_pbe0": 5.159, "dielectric_dependent_pbe0_with_vibrations": 4.775}, "cations": {"Nb": {"anions_around": 5.462, "median_bond_angstrom": 1.943}, "Si": {"anions_around": 4.0, "median_bond_angstrom": 1.631}}, "largest_force_left_ev_angstrom": 0.045, "structure_from_learned_potential": {"lattice_angstrom": [[11.63, 0.0, 0.0], [0.0, 11.63, 0.0], [0.0, 0.0, 11.63]], "sites_fractional": [["O", 0.6391, 0.6287, 0.1457], ["Nb", 0.9684, 0.0704, 0.652], ["Nb", 0.4135, 0.1713, 0.4679], ["O", 0.5813, 0.5215, 0.4809], ["Nb", 0.0975, 0.7792, 0.6545], ["O", 0.2433, 0.2069, 0.4603], ["O", 0.3346, 0.192, 0.9528], ["Nb", 0.7058, 0.6345, 0.4987], ["O", 0.0302, 0.383, 0.1065], ["O", 0.1132, 0.2025, 0.9753], ["Nb", 0.3049, 0.4855, 0.1437], ["O", 0.6004, 0.896, 0.2876], ["O", 0.9206, 0.4172, 0.6822], ["O", 0.0181, 0.5629, 0.3765], ["O", 0.1473, 0.7624, 0.8186], ["Nb", 0.5839, 0.3788, 0.9634], ["O", 0.9868, 0.7705, 0.2845], ["O", 0.3211, 0.7187, 0.982], ["Nb", 0.9623, 0.7218, 0.1305], ["O", 0.0947, 0.694, 0.0475], ["O", 0.6704, 0.7921, 0.4869], ["Nb", 0.5493, 0.4353, 0.6093], ["O", 0.3601, 0.0476, 0.5644], ["O", 0.2578, 0.8171, 0.62], ["O", 0.9338, 0.7577, 0.7318], ["O", 0.7021, 0.4313, 0.057], ["O", 0.5021, 0.819, 0.0677], ["O", 0.5902, 0.6517, 0.9025], ["O", 0.0759, 0.6108, 0.6583], ["Nb", 0.5506, 0.9041, 0.4582], ["O", 0.6107, 0.4105, 0.2743], ["O", 0.837, 0.61, 0.5822], ["O", 0.0064, 0.1195, 0.5001], ["O", 0.5267, 0.2551, 0.031], ["O", 0.8651, 0.9335, 0.858], ["O", 0.3176, 0.2566, 0.719], ["Si", 0.0541, 0.6965, 0.3829], ["O", 0.9309, 0.1014, 0.0314], ["Nb", 0.3409, 0.8901, 0.991], ["O", 0.0523, 0.1089, 0.2344], ["O", 0.2882, 0.8694, 0.172], ["O", 0.1796, 0.3535, 0.8352], ["O", 0.6903, 0.3009, 0.8609], ["Si", 0.6727, 0.6546, 0.7904], ["Nb", 0.8675, 0.9565, 0.0156], ["O", 0.5554, 0.061, 0.4597], ["O", 0.501, 0.8841, 0.6155], ["Nb", 0.9349, 0.5694, 0.7237], ["Nb", 0.0113, 0.4381, 0.2634], ["O", 0.4961, 0.2949, 0.5333], ["Nb", 0.0562, 0.381, 0.9467], ["O", 0.8555, 0.3968, 0.2753], ["O", 0.7158, 0.9842, 0.0705], ["Nb", 0.1137, 0.1546, 0.3847], ["O", 0.0142, 0.9178, 0.0884], ["O", 0.0642, 0.3071, 0.3457], ["Nb", 0.2287, 0.1792, 0.8384], ["O", 0.3965, 0.8865, 0.839], ["O", 0.8356, 0.1715, 0.6954], ["O", 0.2757, 0.5595, 0.807], ["O", 0.1905, 0.7196, 0.3528], ["O", 0.2642, 0.0399, 0.7627], ["Nb", 0.5757, 0.9602, 0.1452], ["Nb", 0.8087, 0.313, 0.7548], ["O", 0.497, 0.4097, 0.7947], ["O", 0.8392, 0.7899, 0.0563], ["Nb", 0.19, 0.6458, 0.9164], ["O", 0.4663, 0.4914, 0.0109], ["Nb", 0.5169, 0.6515, 0.0564], ["Nb", 0.7236, 0.4856, 0.2196], ["O", 0.032, 0.535, 0.875], ["Nb", 0.3551, 0.9304, 0.6797], ["Nb", 0.3989, 0.1781, 0.13], ["Nb", 0.0954, 0.0738, 0.0832], ["O", 0.037, 0.764, 0.5023], ["O", 0.4068, 0.8543, 0.3984], ["O", 0.1842, 0.4894, 0.2428], ["O", 0.6932, 0.3733, 0.6479], ["Nb", 0.2636, 0.861, 0.3233], ["O", 0.1866, 0.9905, 0.3726], ["O", 0.2063, 0.9768, 0.9838], ["Si", 0.8331, 0.8551, 0.7438], ["O", 0.8413, 0.9516, 0.6454], ["O", 0.433, 0.0138, 0.0503], ["O", 0.358, 0.3347, 0.1606], ["O", 0.5473, 0.1078, 0.1895], ["Nb", 0.3367, 0.4158, 0.7579], ["O", 0.6136, 0.6016, 0.6731], ["O", 0.3991, 0.614, 0.1759], ["O", 0.062, 0.9365, 0.6639], ["O", 0.9207, 0.3283, 0.8862], ["O", 0.7492, 0.6007, 0.3518], ["O", 0.3777, 0.4684, 0.6159], ["O", 0.251, 0.1202, 0.1506], ["O", 0.7131, 0.7875, 0.7619], ["O", 0.0628, 0.1459, 0.7499], ["O", 0.9169, 0.5757, 0.1623], ["O", 0.4046, 0.1771, 0.3142], ["O", 0.2126, 0.4921, 0.012], ["O", 0.7902, 0.5795, 0.8128]]}, "structure_after_r2scan": {"lattice_angstrom": [[11.418, -0.148, -0.348], [-0.148, 11.687, -0.095], [-0.348, -0.095, 11.633]], "sites_fractional": [["O", 0.6486, 0.6366, 0.139], ["Nb", 0.9567, 0.069, 0.6461], ["Nb", 0.4185, 0.1648, 0.4695], ["O", 0.5779, 0.5199, 0.4709], ["Nb", 0.0877, 0.7813, 0.6559], ["O", 0.2468, 0.2014, 0.4567], ["O", 0.3395, 0.188, 0.9534], ["Nb", 0.7048, 0.6317, 0.4823], ["O", 0.0345, 0.3784, 0.1074], ["O", 0.1173, 0.2089, 0.9717], ["Nb", 0.3137, 0.4836, 0.1497], ["O", 0.6011, 0.91, 0.3025], ["O", 0.9105, 0.4151, 0.6875], ["O", 0.0232, 0.5624, 0.3734], ["O", 0.1489, 0.7618, 0.8214], ["Nb", 0.5817, 0.3805, 0.96], ["O", 0.9837, 0.7678, 0.2768], ["O", 0.327, 0.717, 0.9846], ["Nb", 0.9669, 0.7173, 0.1194], ["O", 0.1055, 0.6933, 0.05], ["O", 0.6688, 0.7876, 0.4909], ["Nb", 0.5423, 0.4462, 0.607], ["O", 0.3658, 0.0499, 0.5725], ["O", 0.2516, 0.8222, 0.6246], ["O", 0.9262, 0.7585, 0.7298], ["O", 0.712, 0.4415, 0.0432], ["O", 0.507, 0.8243, 0.0752], ["O", 0.5839, 0.6573, 0.9017], ["O", 0.0653, 0.6133, 0.6602], ["Nb", 0.5566, 0.9085, 0.4767], ["O", 0.6129, 0.4205, 0.2554], ["O", 0.8261, 0.6004, 0.5827], ["O", 0.9994, 0.1136, 0.4967], ["O", 0.5311, 0.2613, 0.0378], ["O", 0.8595, 0.9378, 0.8517], ["O", 0.3157, 0.255, 0.7186], ["Si", 0.0526, 0.698, 0.3791], ["O", 0.9377, 0.0967, 0.0186], ["Nb", 0.341, 0.8873, 0.997], ["O", 0.05, 0.1096, 0.2298], ["O", 0.2866, 0.8682, 0.1737], ["O", 0.1802, 0.3534, 0.8311], ["O", 0.6807, 0.2932, 0.8584], ["Si", 0.665, 0.6562, 0.7922], ["Nb", 0.8684, 0.9506, 0.0124], ["O", 0.5668, 0.065, 0.4793], ["O", 0.506, 0.8887, 0.6285], ["Nb", 0.9278, 0.5667, 0.729], ["Nb", 0.0195, 0.4343, 0.2646], ["O", 0.4885, 0.2983, 0.529], ["Nb", 0.0643, 0.3711, 0.9508], ["O", 0.8584, 0.3972, 0.269], ["O", 0.7289, 0.9732, 0.088], ["Nb", 0.1081, 0.1496, 0.3844], ["O", 0.0174, 0.9167, 0.0925], ["O", 0.0653, 0.3053, 0.3486], ["Nb", 0.229, 0.1797, 0.8354], ["O", 0.3978, 0.8945, 0.8493], ["O", 0.8241, 0.1684, 0.6891], ["O", 0.2764, 0.5581, 0.8095], ["O", 0.1914, 0.7231, 0.357], ["O", 0.26, 0.0387, 0.7611], ["Nb", 0.5848, 0.9673, 0.159], ["Nb", 0.7989, 0.3064, 0.7564], ["O", 0.4934, 0.4126, 0.7954], ["O", 0.8471, 0.779, 0.0277], ["Nb", 0.1858, 0.6403, 0.9134], ["O", 0.4679, 0.4911, 0.0122], ["Nb", 0.5164, 0.6569, 0.0537], ["Nb", 0.7325, 0.4917, 0.2081], ["O", 0.0344, 0.5346, 0.8751], ["Nb", 0.3564, 0.9343, 0.6866], ["Nb", 0.4125, 0.181, 0.1369], ["Nb", 0.1019, 0.0733, 0.0819], ["O", 0.0307, 0.7619, 0.4991], ["O", 0.4083, 0.862, 0.4079], ["O", 0.1953, 0.4872, 0.2473], ["O", 0.6823, 0.3767, 0.6507], ["Nb", 0.2628, 0.8641, 0.3243], ["O", 0.1819, 0.9895, 0.3707], ["O", 0.2047, 0.9742, 0.9831], ["Si", 0.8251, 0.855, 0.739], ["O", 0.826, 0.9466, 0.6368], ["O", 0.433, 0.0148, 0.0694], ["O", 0.37, 0.3346, 0.1703], ["O", 0.5704, 0.1208, 0.1928], ["Nb", 0.3307, 0.4164, 0.7526], ["O", 0.5951, 0.5984, 0.6774], ["O", 0.4083, 0.6151, 0.1786], ["O", 0.0499, 0.9362, 0.6657], ["O", 0.9179, 0.328, 0.8862], ["O", 0.7608, 0.6077, 0.3421], ["O", 0.3674, 0.4659, 0.6101], ["O", 0.2525, 0.1271, 0.1469], ["O", 0.7039, 0.7865, 0.7591], ["O", 0.0568, 0.1454, 0.7478], ["O", 0.9236, 0.5715, 0.1522], ["O", 0.4097, 0.1539, 0.3127], ["O", 0.2144, 0.487, 0.015], ["O", 0.7845, 0.583, 0.8147]]}, "run_times": ["r²SCAN and HSE06 on the channel in our DFT code, 2 runs (3 to 12 atoms): 8 to 30 s each on 16 vCPUs (AMD EPYC, Intel Xeon).", "melt and quench of the film with PET-MAD, 16 runs (119 atoms): 1,344 to 2,400 s each on 4 vCPUs (AMD EPYC).", "relaxation of the sheet on the film with PET-MAD and D3, 16 runs (155 atoms): 226 to 376 s each on 4 vCPUs (AMD EPYC, Intel Xeon).", "r²SCAN+rVV10 relaxation of the stack in our DFT code, 16 runs (155 atoms): 56 to 129 s each on 16 vCPUs (AMD EPYC, Intel Xeon).", "melt, quench and vibrations of the glass with PET-MAD, on its energy's gradient, 6 runs (100 atoms): 3,051 to 4,441 s each on 4 vCPUs (AMD EPYC).", "r²SCAN relaxation of the glass in our DFT code, 6 runs (100 atoms): 142 to 610 s each on 16 vCPUs (AMD EPYC, Intel Xeon).", "levels of the glass in our DFT code, once with HSE06 and twice with dielectric-dependent PBE0, 6 runs (100 atoms): 265 to 625 s each on 16 vCPUs (AMD EPYC, Intel Xeon)."]}